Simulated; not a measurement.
{"material": "amorphous Ge₃₈Sb₁₃Te₃₀S₁₉", "family": "selector and phase-change alloys", "design": {"base": "Ge", "second": "Te", "second_percent": 30, "third": "Sb", "third_percent": 13, "fourth": "S", "fourth_percent": 19}, "nominal_atomic_percent": {"Ge": 38.0, "S": 19.0, "Sb": 13.0, "Te": 30.0}, "method": "One cell of this glass, which learned potentials quenched from the melt and DFT then relaxed. One cell's values scatter about the glass's. The melts were cooled under a load, which was chosen to bring six trial glasses near their measured densities. So fast a quench leaves more disorder than a real glass has, and the composition may really crystallise or unmix. VASP then calculated the cells in r²SCAN+rVV10 at one k-point, without spin. A cell counts as relaxed if no force is over 0.15 eV/Å. A learned potential proposes how the ions follow a strain or a field, and directions in which it slides are pinned. That can leave one cell's modulus a fifth too high. The moduli are Voigt's averages, an upper bound. Neighbours are counted within 0.4 Å of the sum of their covalent radii but not across four-membered rings, and their means are over the atoms. The mean bond length averages each kind of bond's median. The formation energy is from the elements' crystals and molecules, whose runs had their own cutoff and k-meshes, with no correction. The electrons' responses are plain r²SCAN's. The spectrum is of independent electrons on a finer mesh, with the empty bands raised by HSE06's shift. Tauc's line is fitted where α is 100,000 to 400,000 per cm. The index is at 1550 nm, from that spectrum alone. The index leaves out the defects' absorption, below the Tauc gap or under 0.25 eV in r²SCAN. A nearly gapless cell's index can be a fifth from the others'.", "check_against_measurements": {"summary": "Against measurements on chalcogenide films and glasses, this method's mean error, and its root-mean-square error in a change, were: density 3% low and 4% (32 cases, and 1 with no value); Young's modulus 14% low and 20% (32 cases); index 7% high and 11% (18 cases); dielectric constant κ 4% high and 24% (8 cases, and 2 with no value); Tauc gap 22% low and 29% (27 cases). Over amorphous materials of all sorts, they were 1% high and 2% for 50 bond lengths, and 1% high and 13% for 53 coordination numbers. Between like materials the Tauc gap did no better than predicting no change. There were too few cases to judge dielectric constant κ. No formation energy or thermal conductivity was compared.", "properties": {"density": {"bar": "met", "least_change_taken_as_resolved": "10%"}, "Young's modulus": {"bar": "missed, with an error in a change of 20%, against a bar of 13% and 44% for predicting no change", "least_change_taken_as_resolved": "22%"}, "refractive index": {"bar": "missed, with an error in a change of 11%, against a bar of 3.5% and 22% for predicting no change", "least_change_taken_as_resolved": "13%"}, "mean bond length": {"bar": "missed, with an error in a change of 2.7% among films, against a bar of 2% and 22% for predicting no change", "least_change_taken_as_resolved": "4%"}, "mean coordination number": {"bar": "missed, with an error in a change of 13% (15% among films), against a bar of 10% and 69% for predicting no change", "least_change_taken_as_resolved": "17%"}}, "failed": {"Tauc gap, between like materials": "an error in a change of 29%, against a bar of 9% and 24% for predicting no change"}}, "atoms_in_the_cell": {"Ge": 37, "S": 19, "Sb": 12, "Te": 29}, "density_g_per_cm3": 5.07, "youngs_modulus_gpa": 31.085, "mean_coordination": 2.928, "mean_bond_length_angstrom": 2.602, "formation_energy_ev_per_atom": -0.019, "static_dielectric_constant": 32.106, "refractive_index": 4.386, "tauc_gap_ev": 0.503, "bulk_modulus_gpa": 21.562, "shear_modulus_gpa": 12.338, "electronic_dielectric_constant": 17.535, "hse06_gap_between_levels_at_gamma_ev": 0.615, "failures": [], "structure_from_the_learned_potential": {"cubic_cell_side_angstrom": 14.07, "positions_angstrom": {"Ge": [[6.3, 2.422, 11.733], [8.839, 9.894, 4.385], [0.435, 2.03, 5.663], [13.281, 3.927, 11.729], [2.26, 8.21, 12.541], [12.304, 7.373, 12.925], [13.929, 5.509, 3.202], [5.927, 5.818, 1.736], [4.585, 7.676, 13.219], [0.487, 6.853, 13.736], [7.577, 4.896, 4.445], [11.414, 14.03, 8.092], [11.972, 8.325, 4.696], [0.169, 13.391, 3.359], [0.483, 11.476, 12.346], [9.963, 8.995, 0.442], [9.079, 6.608, 3.302], [7.883, 10.208, 7.856], [3.667, 4.605, 8.983], [5.626, 2.793, 7.909], [5.897, 9.588, 10.732], [1.794, 8.954, 10.213], [8.652, 7.705, 8.531], [9.483, 10.759, 11.26], [10.92, 2.63, 3.946], [2.238, 12.758, 11.17], [0.717, 2.414, 3.053], [7.973, 1.853, 7.373], [9.306, 3.96, 7.281], [12.023, 6.314, 8.743], [8.324, 10.666, 13.56], [11.794, 9.684, 6.906], [8.34, 2.192, 1.092], [8.438, 2.736, 3.559], [11.433, 3.787, 6.073], [1.978, 1.502, 1.053], [2.358, 7.421, 8.356]], "S": [[2.583, 2.276, 6.433], [9.719, 7.818, 5.263], [1.788, 4.437, 3.199], [11.257, 3.367, 12.828], [1.769, 10.116, 13.654], [3.71, 2.656, 0.257], [0.013, 11.048, 3.828], [11.728, 9.553, 13.11], [0.446, 4.632, 13.656], [12.903, 6.382, 10.935], [0.28, 13.822, 5.663], [3.947, 6.694, 1.041], [3.926, 13.52, 12.42], [7.66, 5.318, 6.644], [3.59, 5.042, 11.29], [1.511, 5.384, 8.46], [9.127, 0.409, 8.612], [10.938, 8.502, 8.724], [6.799, 3.536, 9.838]], "Sb": [[13.359, 12.839, 0.249], [5.834, 6.078, 11.448], [1.954, 10.903, 5.28], [13.415, 9.926, 10.402], [3.651, 1.884, 11.929], [2.896, 14.061, 7.276], [10.226, 2.05, 10.963], [8.54, 12.337, 1.654], [4.895, 0.194, 3.598], [5.994, 11.558, 3.756], [10.488, 0.257, 0.885], [4.904, 7.939, 5.0]], "Te": [[13.659, 11.259, 7.914], [12.744, 2.544, 7.953], [3.686, 9.955, 3.067], [3.415, 10.917, 9.638], [7.295, 11.775, 9.929], [6.369, 0.334, 1.098], [8.067, 0.538, 12.184], [10.853, 10.337, 2.572], [4.955, 4.97, 4.157], [13.07, 5.857, 5.693], [2.755, 13.186, 1.925], [11.315, 0.04, 3.619], [1.104, 0.298, 9.449], [11.774, 13.736, 10.8], [5.077, 0.457, 8.989], [0.278, 1.079, 13.178], [9.808, 5.068, 9.57], [5.612, 10.755, 6.462], [12.503, 3.557, 2.006], [7.855, 0.637, 5.015], [9.855, 11.497, 6.548], [8.475, 8.2, 11.201], [1.855, 8.071, 5.801], [5.671, 10.199, 13.436], [7.104, 4.307, 13.345], [7.041, 8.243, 2.697], [10.383, 6.396, 0.278], [0.21, 7.813, 2.09], [4.935, 6.985, 8.14]]}}, "structure_relaxed_by_dft": {"cubic_cell_side_angstrom": 14.044, "positions_angstrom": {"Ge": [[6.198, 2.382, 11.662], [8.904, 10.127, 4.293], [0.516, 2.327, 5.772], [13.602, 4.024, 11.524], [2.153, 8.196, 12.522], [11.985, 6.874, 12.936], [13.919, 5.588, 3.213], [5.987, 5.943, 1.545], [4.498, 7.691, 13.149], [0.35, 6.822, 13.64], [7.649, 4.754, 4.369], [11.387, 13.981, 8.22], [11.984, 8.379, 4.592], [0.22, 13.52, 3.788], [0.424, 11.503, 12.238], [9.936, 8.921, 0.594], [8.709, 6.78, 3.378], [7.947, 10.224, 7.913], [3.482, 4.35, 9.014], [5.516, 2.645, 7.74], [5.871, 9.529, 10.726], [1.725, 8.882, 10.186], [8.584, 7.671, 8.533], [9.546, 10.628, 11.258], [11.029, 2.65, 3.853], [2.164, 12.848, 11.052], [0.859, 2.525, 3.181], [7.921, 1.828, 7.259], [9.234, 3.951, 7.253], [11.928, 6.14, 8.758], [8.329, 10.598, 13.564], [11.75, 9.643, 6.879], [8.467, 2.034, 0.569], [8.603, 2.738, 3.222], [11.408, 3.684, 6.126], [2.061, 1.51, 1.224], [2.292, 7.267, 8.363]], "S": [[2.851, 1.918, 5.896], [9.669, 7.948, 5.148], [1.861, 4.598, 3.288], [11.512, 3.506, 12.504], [1.814, 10.208, 13.539], [3.804, 2.63, 0.378], [14.022, 11.143, 4.228], [11.62, 9.178, 13.14], [0.73, 4.629, 13.55], [13.027, 6.417, 10.817], [13.844, 0.134, 5.972], [3.917, 6.728, 1.033], [3.909, 13.528, 12.281], [7.678, 5.391, 6.523], [3.406, 5.091, 11.291], [1.401, 5.239, 8.374], [9.074, 0.42, 8.582], [10.902, 8.439, 8.684], [6.587, 3.453, 9.731]], "Sb": [[13.508, 12.623, 0.46], [5.68, 6.025, 11.319], [1.865, 10.815, 5.725], [13.31, 9.866, 10.421], [3.523, 1.937, 12.051], [2.68, 13.9, 7.194], [10.379, 2.192, 10.73], [8.682, 12.295, 1.624], [5.028, 0.45, 3.656], [5.894, 11.692, 3.771], [10.775, 14.034, 0.579], [4.86, 8.033, 4.92]], "Te": [[13.627, 11.216, 7.952], [12.494, 2.61, 8.32], [3.531, 10.152, 3.274], [3.329, 10.911, 9.592], [7.301, 11.748, 10.033], [6.447, 0.191, 1.077], [8.043, 0.577, 12.084], [11.046, 10.36, 2.562], [5.106, 4.869, 3.903], [12.916, 5.846, 5.681], [2.912, 13.2, 1.971], [11.409, 0.065, 3.401], [1.187, 0.675, 9.479], [11.594, 13.612, 10.99], [5.203, 0.097, 8.408], [0.233, 1.06, 13.434], [9.593, 5.094, 9.583], [5.638, 10.625, 6.439], [12.671, 3.578, 1.943], [8.026, 0.699, 4.835], [9.893, 11.576, 6.622], [8.364, 8.123, 11.246], [1.78, 7.947, 5.831], [5.66, 10.231, 13.401], [7.133, 4.246, 13.261], [6.886, 8.513, 2.684], [10.16, 6.322, 1.244], [0.313, 7.863, 2.051], [4.857, 6.714, 8.147]]}}, "run_times": ["melt and quench on a learned NEP in LAMMPS, and an anneal on PET-MAD-S 1.6, 6 runs (97 to 103 atoms): 820 to 888 s each on 4 vCPUs (AMD EPYC, Intel Xeon).", "r²SCAN+rVV10 relaxation in VASP, 6 runs (97 to 103 atoms): 707 to 1,426 s each on 16 vCPUs (AMD EPYC, Intel Xeon).", "r²SCAN response to a field in VASP, 4 runs (97 to 103 atoms): 2,239 to 7,007 s each on 16 vCPUs (AMD EPYC).", "r²SCAN+rVV10 force constants in VASP, 2 runs (97 atoms): 587 to 720 s each on 16 vCPUs (AMD EPYC).", "r²SCAN+rVV10 elastic constants in VASP, 6 runs (97 to 103 atoms): 463 to 1,337 s each on 16 vCPUs (AMD EPYC, Intel Xeon).", "HSE06 levels in VASP, 4 runs (97 to 103 atoms): 128 to 385 s each on 16 vCPUs (AMD EPYC, Intel Xeon).", "r²SCAN optical spectrum in VASP, 4 runs (97 to 103 atoms): 417 to 597 s each on 16 vCPUs (AMD EPYC, Intel Xeon)."]}